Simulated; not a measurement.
{"series": "Loss of iPr from Zn(iPr)Z as a radical, in the gas", "what_changes": "the ligand Z, which stays", "about": "These values are gathered from the members' own records, and the series may have further members that aren't given here. A pair of members is compared in the methods that have both. The methods disagree on it if two put it in opposite orders, each by more than any stated margin, and it's otherwise too close to tell if one is within that margin. Signs are counted likewise. A percentage is null where the mean size is within the margin. Agreement between methods doesn't show that they're right.", "quantities": [{"quantity": "the reaction's enthalpy at 298 K, in kJ/mol", "methods_and_checks": ["Single points, in Gaussian bases, on PBE0-D3(BJ) structures, with shared vibrational and spin–orbit terms. CCSD(T) is in a triple-zeta basis, with MP2's correction to quadruple zeta. A member may never have been made. The check that follows covers only the members that are marked as within it. On 36 measured main-group bond enthalpies (nearly all to H, halogens or alkyls, and none of them to Ga or In), ωB97M-V is off by a mean of 10 kJ/mol (3.1%), and passes the marks that were set beforehand."], "members": [{"member": "ZnH(iPr) (Z = H)", "note": "Bonds like this one missed the check: ωB97M-V puts the first bonds of ZnEt2, CdMe2 and HgMe2 15 to 26% over their measured values, and CCSD(T) is high too.", "ωB97M-V": 260.1, "PBE0-D3(BJ)": 244.3, "r²SCAN-D4": 235.3, "ωB97M(2)": 269.0, "CCSD(T)": 281.1}, {"member": "ZnMe(iPr) (Z = Me)", "note": "Bonds like this one missed the check: ωB97M-V puts the first bonds of ZnEt2, CdMe2 and HgMe2 15 to 26% over their measured values, and CCSD(T) is high too.", "ωB97M-V": 259.9, "PBE0-D3(BJ)": 244.2, "r²SCAN-D4": 235.6, "ωB97M(2)": 269.7, "CCSD(T)": 279.7}, {"member": "Zn(iPr)2 (Z = iPr, isopropyl)", "note": "Bonds like this one missed the check: ωB97M-V puts the first bonds of ZnEt2, CdMe2 and HgMe2 15 to 26% over their measured values, and CCSD(T) is high too.", "ωB97M-V": 248.1, "PBE0-D3(BJ)": 231.0, "r²SCAN-D4": 221.0, "ωB97M(2)": 259.0, "CCSD(T)": 268.3}, {"member": "Zn(iPr)Cl (Z = Cl)", "note": "Bonds like this one missed the check: ωB97M-V puts the first bonds of ZnEt2, CdMe2 and HgMe2 15 to 26% over their measured values, and CCSD(T) is high too.", "ωB97M-V": 268.2, "PBE0-D3(BJ)": 253.3, "r²SCAN-D4": 245.7, "ωB97M(2)": 276.5, "CCSD(T)": 289.7}], "agreement": {"margin": 4.0, "all methods": {"on_each_member's_sign": {"agree": 4, "disagree": 0}, "on_each_pair's_order": {"agree": 5, "disagree": 0, "too_close_to_tell": 1}}, "PBE0-D3(BJ) against ωB97M-V": {"on_each_member's_sign": {"agree": 4, "disagree": 0}, "on_each_pair's_order": {"agree": 5, "disagree": 0, "too_close_to_tell": 1}, "mean_difference": -15.9, "mean_absolute_difference_as_percent_of_the_mean_size": 6.1, "mean_absolute_difference_in_changes_between_members_as_percent_of_their_mean_size": 11.1}, "r²SCAN-D4 against ωB97M-V": {"on_each_member's_sign": {"agree": 4, "disagree": 0}, "on_each_pair's_order": {"agree": 5, "disagree": 0, "too_close_to_tell": 1}, "mean_difference": -24.7, "mean_absolute_difference_as_percent_of_the_mean_size": 9.5, "mean_absolute_difference_in_changes_between_members_as_percent_of_their_mean_size": 23.6}, "ωB97M(2) against ωB97M-V": {"on_each_member's_sign": {"agree": 4, "disagree": 0}, "on_each_pair's_order": {"agree": 5, "disagree": 0, "too_close_to_tell": 1}, "mean_difference": 9.48, "mean_absolute_difference_as_percent_of_the_mean_size": 3.7, "mean_absolute_difference_in_changes_between_members_as_percent_of_their_mean_size": 14.4}, "CCSD(T) against ωB97M-V": {"on_each_member's_sign": {"agree": 4, "disagree": 0}, "on_each_pair's_order": {"agree": 5, "disagree": 0, "too_close_to_tell": 1}, "mean_difference": 20.6, "mean_absolute_difference_as_percent_of_the_mean_size": 8.0, "mean_absolute_difference_in_changes_between_members_as_percent_of_their_mean_size": 9.8}}}, {"quantity": "the length of the bond that breaks, in Å", "methods_and_checks": ["Relaxed in PBE0-D3(BJ), in the DFT code. On 33 measured gas-phase bond lengths, PBE0-D3(BJ) is off by a mean of 0.009 Å (0.5%), and passes the marks that were set beforehand."], "members": [{"member": "ZnH(iPr) (Z = H)", "PBE0-D3(BJ)": 1.952}, {"member": "ZnMe(iPr) (Z = Me)", "PBE0-D3(BJ)": 1.952}, {"member": "Zn(iPr)2 (Z = iPr, isopropyl)", "PBE0-D3(BJ)": 1.955}, {"member": "Zn(iPr)Cl (Z = Cl)", "PBE0-D3(BJ)": 1.938}]}]}